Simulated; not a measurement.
{"formula": "Li2HfBr6", "space_group": "P-31m", "property": "spin–orbit splittings at the band edges", "method": {"name": "r²SCAN with spin–orbit coupling", "program": "dft", "known_error": "In our tests on 11 semiconductors with no atom heavier than tellurium, r²SCAN's split-off energies were typically 5% under the measured ones (in Carrier and Wei, arXiv:cond-mat/0403409), while its gaps are usually too narrow, and its spin splittings have had only one test against measurement (Sakano et al., arXiv:1205.3005)."}, "notes": ["The bands, and so the gap, were made self-consistent with spin–orbit coupling, with no atom moved.", "The crystal has an inversion, which with time reversal keeps every level twofold, so no band's spins are split.", "Coordinates of k are in the reciprocal axes of the conventional cell.", "The remaining notes are on the crystal's structure and ground state.", "The gap of a halide in r²SCAN+rVV10 is typically 25 to 35% too narrow, by our tests.", "With spin–orbit coupling a gap in r²SCAN+rVV10 is usually too narrow, so it needn't be nearer the real one than the gap without."], "values": {"r²SCAN_gap_without_the_coupling_eV": 3.6, "r²SCAN_gap_with_the_coupling_eV": 3.4, "valence_top_at": "Γ", "conduction_bottom_at": "near k = (0.46, 0.08, 0.46)", "valence_spin_splitting_meV": 0, "valence_spin_splitting_coefficient_α_eV_Å": 0, "conduction_spin_splitting_meV": 0, "conduction_spin_splitting_coefficient_α_eV_Å": 0}, "structure": {"cell": {"a": 6.632, "c": 6.248}, "sites": [["Li", "2c", "1/3", "2/3", 0], ["Hf", "1a", 0, 0, 0], ["Br", "6k", 0.322, 0, 0.2414]], "relaxed_in": "r²SCAN+rVV10", "starting_structure": "a calculated one, made by putting other elements into a structure from the Materials Project or the Crystallography Open Database and relaxing it with the learned potential PET-OMat"}, "ground_state": {"method": "r²SCAN+rVV10", "program": "dft", "energy_above_hull_meV_per_atom": 0, "magnetic_order": "none"}, "notes_on_the_results": {"notes": ["Without the coupling, the valence edge at Γ has three levels within 107 meV. With it, the second pair of levels there lies 74 meV lower than the first, and the third 559 meV lower. The closest fit to one threefold level has a split-off energy of 515 meV. That doesn't count as a value, since without the coupling another level lies 442 meV lower, and the coupling here may be strong enough to mingle the two.", "Without the coupling, the conduction edge isn't a threefold level that lies clear of the other bands, so it gets no split-off energy."]}, "run_times": {"this_property": ["r²SCAN single point, 2 runs (9 atoms): 5 s (4×4×4 k-mesh) and 8 s (192 k-points) on 4 vCPUs (Intel Xeon).", "r²SCAN single point with band energies, 3 runs (9 atoms, 4×4×4 k-mesh): from 6 s (bands at 22 k-points) to 8 s (bands at 62 k-points) on 4 vCPUs, summing to 20 s.", "r²SCAN+SOC single point with band energies (9 atoms, 4×4×4 k-mesh, with a search for the band edges over many further k-points): 8 s on 16 vCPUs (AMD EPYC).", "Together these used 4.3 vCPU-minutes."]}}